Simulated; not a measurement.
{"formula": "Cs4CaCd3Br12", "space_group": "Im-3m", "property": "Bader charges", "method": {"name": "r²SCAN+rVV10, with Bader's analysis of the density", "program": "our DFT code", "known_error": "In our tests on over 100 crystals, our DFT code's and VASP's mean charges of an element differed by 0.01 e in the median, and by about 0.3 e at most, in perchlorates, where our DFT code's match a calculation with all the electrons."}, "notes": ["Sites are numbered by element in the order of the structure's list, and are given only where an element's atoms differ by 0.05 e or more.", "A Bader charge is not an oxidation state: in a salt it's usually smaller, and in an alloy it also counts how the atoms share the space.", "Our own script averages the atoms' charges, and gives any maximum of the density on a bond between two like atoms of a non-metal or metalloid to those atoms.", "The remaining notes are on the crystal's structure and ground state.", "The gap of a halide in r²SCAN+rVV10 is typically 25 to 35% too narrow, by our tests."], "values": {"mean_charges_e": {"Cs": 0.87, "Ca": 1.54, "Cd": 1.11, "Br": -0.7}, "charges_of_unlike_sites_e": {"Br1": -0.67, "Br2": -0.72}, "mean_basin_volumes_Å3": {"Cs": 39.5, "Ca": 13.1, "Cd": 16.5, "Br": 38.1}}, "structure": {"cell": {"a": 11.065}, "sites": [["Cs", "8c", 0.25, 0.25, 0.25], ["Ca", "2a", 0, 0, 0], ["Cd", "6b", 0, 0.5, 0.5], ["Br", "12d", 0.25, 0, 0.5], ["Br", "12e", 0.2545, 0, 0]], "relaxed_in": "r²SCAN+rVV10", "starting_structure": "a calculated one from the Alexandria database"}, "ground_state": {"method": "r²SCAN+rVV10", "program": "our DFT code", "energy_above_hull_meV_per_atom": 15, "magnetic_order": "none"}, "run_times": {"this_property": ["Our DFT code, r²SCAN+rVV10 single point with Bader charges (20 atoms, 4×4×4 k-mesh): 45 s on 4 vCPUs (Intel Xeon)."]}}